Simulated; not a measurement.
{"formula": "La2GaAl3", "space_group": "Pmm2", "property": "electric field gradients and quadrupole couplings", "method": {"name": "r²SCAN", "program": "dft", "known_error": "In our tests on 74 crystals, 83 quadrupole couplings of various elements lay typically 10% from the measured ones, and within 25% four times in five, though small ones can be far off."}, "notes": ["The gradients are for atoms at rest. Vzz is the tensor's principal value of largest size. A coupling is the size of eQVzz/h, for the isotope's tabulated quadrupole moment Q (Stone, IAEA, INDC(NDS)-0833, 2021). A site's number counts its element's sites in the structure's order."], "caution": "Some of these results are doubtful; see the notes after them.", "values": {"sites": {"La1": {"Vzz_1e21_V_per_m2": 2.91, "asymmetry": 0.32, "isotope": "139La", "quadrupole_coupling_size_MHz": 14.5, "highest_NQR_line_MHz": 3.08}, "La2": {"Vzz_1e21_V_per_m2": 2.49, "asymmetry": 0.33, "isotope": "139La", "quadrupole_coupling_size_MHz": 12.4, "highest_NQR_line_MHz": 2.63}, "Ga": {"Vzz_1e21_V_per_m2": 0.88, "asymmetry": 0.09, "isotope": "69Ga", "quadrupole_coupling_size_MHz": 3.64, "highest_NQR_line_MHz": 1.83}, "Al1": {"Vzz_1e21_V_per_m2": 0.83, "asymmetry": 0.52, "Vzz_axis": "along b", "isotope": "27Al", "quadrupole_coupling_size_MHz": 2.95, "highest_NQR_line_MHz": 0.844}, "Al2": {"Vzz_1e21_V_per_m2": -0.32, "asymmetry": 0.32, "Vzz_axis": "along c (towards a neighbouring Al)", "isotope": "27Al", "quadrupole_coupling_size_MHz": 1.13, "highest_NQR_line_MHz": 0.332}, "Al3": {"Vzz_1e21_V_per_m2": 0.94, "asymmetry": 0.08, "Vzz_axis": "along b", "isotope": "27Al", "quadrupole_coupling_size_MHz": 3.34, "highest_NQR_line_MHz": 1.0}}}, "structure": {"cell": {"a": 4.408, "b": 4.498, "c": 7.637}, "sites": [["La", "1a", 0, 0, 0], ["La", "1c", 0.5, 0, 0.4923], ["Ga", "1b", 0, 0.5, 0.3294], ["Al", "1b", 0, 0.5, 0.6592], ["Al", "1d", 0.5, 0.5, 0.1658], ["Al", "1d", 0.5, 0.5, 0.8291]], "relaxed_in": "r²SCAN", "starting_structure": "a calculated one from the Alexandria database"}, "ground_state": {"method": "r²SCAN", "program": "dft", "energy_above_hull_meV_per_atom": 15, "magnetic_order": "none"}, "notes_on_the_results": {"notes": ["By Löwdin's projections, Al1's p orbital along the axis of Vzz holds 0.83 electrons, and the two across it 0.75 each on average; Al2's p orbital along the axis of Vzz holds 0.74 electrons, and the two across it 0.78 each on average; Al3's p orbital along the axis of Vzz holds 0.84 electrons, and the two across it 0.78 each on average. These counts move charge from anions to cations, so they compare only between sites with like neighbours, and to about 0.03 electron. In our tests an imbalance of under 0.2 electron followed the gradient poorly.", "At La1, La2 and Ga, a coarser mesh of k-points may change the gradient by up to a quarter, or by 0.04 × 10²¹ V/m² where it is small."]}, "run_times": {"this_property": ["r²SCAN single point with electric field gradients (6 atoms, 2,520 k-points): 21 s on 16 vCPUs (Intel Xeon).", "r²SCAN single point with electric field gradients (6 atoms, 1,200 k-points): 28 s on 4 vCPUs (AMD EPYC).", "r²SCAN single point (6 atoms, 630 k-points): 24 s on 4 vCPUs (AMD EPYC).", "Together these used 9.1 vCPU-minutes."]}}